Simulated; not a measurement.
{"formula": "SiC", "space_group": "R3m", "property": "point defect", "of": {"defect": "interstitial H"}, "method": {"name": "HSE06 supercell at one k-point, with the atoms held where r²SCAN left them after a search in PBEsol, and corrected for its size", "program": "VASP 6.6.1, with our DFT code for the band gap and the permittivities, and pydefect 0.10.1 for the correction", "known_error": "Hydrogen's levels were 0.09 eV from measured ones on average in eight semiconductors."}, "notes": ["Charges from +1 to −1 were calculated, in a supercell of 126 atoms whose images lie 9.2 Å apart. There, at one mean-value k-point, away from Γ, VASP relaxed twelve defect structures with PBEsol, and then, with r²SCAN, the best at each charge that the defect held. A relaxation stops, often at its first step in the second functional, once it is predicted to gain under 4 meV more in the first or 8 meV in the second, and that gain is counted. One that runs out of steps may have up to 50 meV left. The size correction (after Kumagai and Oba) uses a static permittivity of 9.8 to 10.2 by axis.", "Only its likeliest places were calculated, so a lower one may have been missed. Only the nearest neighbours are listed, so longer bonds may be left out.", "The remaining notes are on the crystal's structure and ground state.", "The gap in r²SCAN is typically 20 to 30% too narrow, by our tests."], "caution": "Some of these results are doubtful; see the notes after them.", "structure": {"cell": {"a": 3.079, "c": 52.864}, "sites": [["Si", "3a", 0, 0, 0], ["Si", "3a", 0, 0, 0.0953], ["Si", "3a", 0, 0, 0.2381], ["Si", "3a", 0, 0, 0.381], ["Si", "3a", 0, 0, 0.5238], ["Si", "3a", 0, 0, 0.6191], ["Si", "3a", 0, 0, 0.8095], ["C", "3a", 0, 0, 0.0357], ["C", "3a", 0, 0, 0.131], ["C", "3a", 0, 0, 0.2739], ["C", "3a", 0, 0, 0.4168], ["C", "3a", 0, 0, 0.5595], ["C", "3a", 0, 0, 0.6548], ["C", "3a", 0, 0, 0.8453]], "relaxed_in": "r²SCAN", "starting_structure": "a calculated one from the Materials Project"}, "values": {"host_band_gap_eV": 2.74, "stable_charges": [1, -1], "transition_levels": [{"charges": "+1/-1", "above_valence_band_eV": 1.83, "below_conduction_band_eV": 0.91}]}, "ground_state": {"method": "r²SCAN", "program": "our DFT code", "energy_above_hull_meV_per_atom": 0, "magnetic_order": "none"}, "notes_on_the_results": {"notes": ["VASP then ran HSE06 on three of the defect's structures and on the perfect cell, with the atoms held. Those are the states that were stable in r²SCAN or might become so, and the hybrid hasn't tested any other charge. The valence-band top is the perfect cell's highest level, moved by r²SCAN's step from its k-point to the true top, and the gap of 2.7 eV is HSE06's by our DFT code.", "As the Fermi level rises through the gap, the defect's charge goes from +1 to −1. (+1/−1) lies 1.83 eV above the valence-band top and 0.91 eV below the conduction-band bottom. It takes more than one electron at once (negative U), and there the charge 0 lies 0.66 eV higher.", "Counting from the valence-band top, the study from r²SCAN's energies, in the same gap, has (+1/−1) at 1.83 eV.", "At a charge of +1, it has 1 C at 1.12 Å. At a charge of −1, it has 4 Si at 1.78 to 1.83 Å.", "HSE06 often makes so wide a gap too narrow, by a few tenths of an eV or, in the widest, by over 2 eV, so levels may lie further from one edge or both than is given, and one just inside the true gap may be missed."]}, "run_times": {"this_property": ["Our DFT code, r²SCAN single point (14 atoms, 64 k-points): 6 s on 4 vCPUs (AMD EPYC).", "Our DFT code, HSE06 single point with band energies (14 atoms, 64 k-points, bands at 1 k-point): 23 s on 16 vCPUs (AMD EPYC).", "Our DFT code, r²SCAN single point with band energies (14 atoms, 169 k-points, bands at 4 k-points): 10 s on 4 vCPUs (AMD EPYC).", "Our DFT code, r²SCAN DFPT Γ-point phonons, permittivity and Born charges with their ground state (14 atoms, 64 k-points, further k-points of its own for the field's response): 23 s on 16 vCPUs (AMD EPYC).", "pydefect, finite-size charge corrections, 14 runs: 2 to 4 s each on 4 vCPUs (AMD EPYC), summing to 43 s.", "Its runs, timed or not, include those on the perfect crystal, and the semilocal search for the defect's structures."]}}